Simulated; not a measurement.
{"material": "amorphous Al₆₀Y₄₀ oxide", "nominal_atomic_percent": {"Al": 24.0, "O": 60.0, "Y": 16.0}, "how_its_cells_were_made": "The learned potential PET-MAD-S 1.6 cooled 6 melts of about 100 atoms (starting temperature 3200 to 4100 K) at 70 to 89 K/ps, with its pressure corrected to DFT's, to 45% of their starting temperature, and then to 300 K in a few ps. VASP, in r²SCAN+rVV10 without spin, then relaxed each glass's atoms and volume at 0 K. Springs kept the hot anions from pairing. So fast a quench leaves more disorder than a real glass has, and the composition may really crystallise or unmix.", "cells": 6, "density": {"method": "The volume that VASP's r²SCAN+rVV10 gave after the learned potential's quench.", "known_error": "It was 4% from the measured density (root mean square) in 45 oxide glasses and dense films.", "g_per_cm3": 4.04}, "thermal_conductivity": {"method": "Calculated by the harmonic theory of Allen and Feldman, in r²SCAN+rVV10 without spin, by our plane-wave PAW DFT code. That relaxed each cell's atoms again at its volume, to 0.003 eV/Å, and found its force constants by perturbation theory, at 500 eV and Γ. They were interpolated to 4×4×4 wavevectors, with the long-ranged forces of the Born charges. A mode's diffusivity sums its couplings to the others by the heat flux, and we gave that sum's delta function a Gaussian's standard deviation of 1.3 meV, which is four spacings of the lower half of the modes. The modes have Bose–Einstein statistics, and the structure is frozen at every temperature. Anharmonicity, the long free paths of sound waves, any electrons' heat and a film's interfaces are left out.", "known_error": "It usually reads low, and it failed its check on films. For about 55 bulk oxide glasses at room temperature, it gave a median 0.8 of the measured value, and 0.65 to 1.1 for eight in ten. About a quarter of those were measured as diffusivities, which we multiplied by our own heat capacities. For 19 oxide and nitride films the median was 0.8 too, but that range was 0.5 to 1.6, and it predicted the changes between one laboratory's films no better than assuming none. In–Zn and In–Ga–Zn oxides read 0.45 to 0.75, and no oxide of Hf or Zr could be checked. Other temperatures are nearly unchecked, and the cold values can be much lower still, as Si₃N₄'s was at 100 K.", "numerical_tests": "In tests on three to fourteen oxide cells each, other k-points, a higher cutoff or HSE06 moved the value at 300 K by under 2%. Twice the atoms moved Al₂O₃'s by 2%, and SiO₂'s by −1 ± 8%. VASP's force constants, with our own sum, agreed within 3% in two cells.", "cautions": ["Some of these results are doubtful; see the notes after them."], "at_300_k_w_per_m_k": 1.0, "its_standard_error_over_the_cells": 0.01, "by_cell_at_300_k_w_per_m_k": {"1": 1.03, "2": 1.01, "3": 1.04, "4": 0.959, "5": 0.975, "6": 0.999}, "thermal_diffusivity_at_300_k_mm2_per_s": 0.427, "by_temperature_w_per_m_k": {"100 K": 0.46, "150 K": 0.666, "200 K": 0.816, "250 K": 0.923, "300 K": 1.0, "400 K": 1.1, "500 K": 1.15, "600 K": 1.19}, "notes_on_the_results": {"cautions": ["In cell 1, some interpolated modes away from Γ are imaginary, and are left out."]}}, "minimum_thermal_conductivity": {"method": "Cahill and Pohl's formula, for comparison, with the speeds of sound from Voigt's averages of VASP's r²SCAN+rVV10 elastic constants. For those a learned potential proposed how the ions follow a strain.", "known_error": "For about 75 oxides and nitrides, the value at 300 K was a median 1.0 times the measured one, and 0.7 to 1.6 for eight in ten. Such cells' Young's moduli average about a fifth under the measured ones, so the speeds are probably a tenth low.", "longitudinal_and_transverse_speeds_km_per_s": [6.38, 3.4], "at_300_k_w_per_m_k": 1.1, "at_high_temperature_w_per_m_k": 1.4}, "thermodynamics": {"method": "Our harmonic sums over the same r²SCAN+rVV10 modes of our DFT code, at constant volume.", "known_error": "They weren't checked against measurements. They leave out anharmonicity, expansion, the glass transition and the configurational entropy.", "heat_capacity_j_per_g_k": {"100 K": 0.208, "150 K": 0.334, "200 K": 0.438, "250 K": 0.519, "300 K": 0.58, "400 K": 0.663, "500 K": 0.711, "600 K": 0.742}, "vibrational_entropy_at_300_k_j_per_k_and_mole_of_atoms": 16.7, "zero_point_energy_mev_per_atom": 78.5}, "vibrations": {"method": "Our sums over the same harmonic r²SCAN+rVV10 modes and Allen–Feldman diffusivities of our DFT code, with the cells pooled. A participation ratio is 1 where all atoms share a mode's energy equally.", "known_error": "They weren't checked against measurements. In four cells of various glasses, VASP's wavenumbers agreed within about 5 cm⁻¹ (root mean square). So small a cell describes the lowest band poorly, and overstates a localised mode's participation ratio.", "columns": ["per cent of the modes", "their mean diffusivity in mm²/s", "per cent of the conductivity at 300 K", "their mean participation ratio at Γ", "per cent of the infrared intensity at Γ, by the Born charges of every cell"], "by_wavenumber_per_cm": {"0 to 100": [5.2, 0.85, 14.4, 0.22, 1.1], "100 to 200": [15.5, 0.535, 26.4, 0.32, 5.2], "200 to 300": [16.1, 0.431, 20.6, 0.46, 10.5], "300 to 400": [15.1, 0.383, 15.3, 0.45, 14.4], "400 to 500": [13.1, 0.355, 10.7, 0.39, 16.3], "500 to 600": [9.9, 0.302, 5.8, 0.33, 12.7], "600 to 700": [8.2, 0.237, 3.1, 0.27, 12.0], "700 to 800": [8.7, 0.197, 2.1, 0.21, 15.8], "800 to 900": [6.5, 0.224, 1.4, 0.17, 9.8], "900 to 1000": [1.6, 0.126, 0.2, 0.05, 2.0], "1000 to 1100": [0.1, 0.065, 0.0, 0.03, 0.2]}}, "dielectric_response": {"method": "Perturbation theory in r²SCAN+rVV10 by our DFT code, on a shifted 2×2×2 mesh, with the ions' part from the harmonic modes at Γ. One soft mode can dominate that part in a cell, so these are medians over every cell.", "known_error": "These weren't themselves checked against measurements. In 356 oxide cells both constants were a median 2% above those of a method in VASP, whose static constant erred by about 25% against measured oxides. That one was 1.6 to 1.8 times too high for five of nine films with much La or Zr, and only 0.4 to 0.6 of the four highest measured constants, those of Nb₂O₅, SrTa₂O₆, LaLuO₃ and a bismuth borate.", "electronic_dielectric_constant": 3.24, "static_dielectric_constant": 12.6, "mean_born_charges_e": {"Al": 2.71, "O": -2.05, "Y": 3.63}}, "run_times": ["r²SCAN+rVV10 relaxation, perturbation theory with a field and Allen–Feldman sums in our DFT code, 6 runs (100 atoms): 400 to 689 s each on 16 vCPUs (AMD EPYC)."]}